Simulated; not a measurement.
{"formula": "La2AlGe", "space_group": "Amm2", "property": "electric field gradients and quadrupole couplings", "method": {"name": "r²SCAN", "program": "dft", "known_error": "In our tests on 74 crystals, none a known magnet or with a U, 83 quadrupole couplings lay typically 10% from the measured ones, but small ones can be far off, and in four salts with nearly degenerate d orbitals Fe's Mössbauer splittings were mostly 1.6 to 3 times too large."}, "notes": ["The gradients are for atoms at rest. Vzz is the tensor's principal value of largest size. A coupling is the size of eQVzz/h, for the isotope's tabulated quadrupole moment Q (Stone, IAEA, INDC(NDS)-0833, 2021). A site's number counts its element's sites in the structure's order.", "The gradients are those of the magnetic state, whose order, uneven filling of the orbitals or slight distortion can give a site a gradient or an asymmetry that the structure's symmetry forbids. Where it makes a site's atoms differ, the largest is given. An NQR line leaves out the hyperfine field of that order, which would split it."], "caution": "Some of these results are doubtful; see the notes after them.", "values": {"sites": {"La1": {"Vzz_1e21_V_per_m2": 1.33, "asymmetry": 0.15, "isotope": "139La", "quadrupole_coupling_size_MHz": 6.64, "highest_NQR_line_MHz": 1.42}, "La2": {"Vzz_1e21_V_per_m2": -4.51, "asymmetry": 0.29, "isotope": "139La", "quadrupole_coupling_size_MHz": 22.5, "highest_NQR_line_MHz": 4.77}, "Al": {"Vzz_1e21_V_per_m2": 1.61, "asymmetry": 0.65, "Vzz_axis": "along a", "isotope": "27Al", "quadrupole_coupling_size_MHz": 5.71, "highest_NQR_line_MHz": 1.6}, "Ge": {"Vzz_1e21_V_per_m2": -3.45, "asymmetry": 0.63, "isotope": "73Ge", "quadrupole_coupling_size_MHz": 16.3, "highest_NQR_line_MHz": 2.63}}}, "structure": {"cell": {"a": 4.195, "b": 4.594, "c": 11.668}, "sites": [["La", "2a", 0, 0, 0], ["La", "2b", 0.5, 0, 0.2868], ["Al", "2a", 0, 0, 0.7078], ["Ge", "2b", 0.5, 0, 0.5731]], "relaxed_in": "r²SCAN", "starting_structure": "a calculated one from the Materials Project"}, "ground_state": {"method": "r²SCAN", "program": "dft", "energy_above_hull_meV_per_atom": 31, "magnetic_order": "antiferromagnetic"}, "notes_on_the_results": {"notes": ["By Löwdin's projections, Al's p orbital along the axis of Vzz holds 0.63 electrons, and the two across it 0.81 each on average. These counts move charge from anions to cations, so they compare only between sites with like neighbours, and to about 0.03 electron. In our tests an imbalance of under 0.2 electron followed the gradient poorly.", "At La1, La2 and Ge, a coarser mesh of k-points may change the gradient by up to a quarter, or by 0.04 × 10²¹ V/m² where it is small.", "The remaining notes are on the crystal's structure and ground state.", "Each spin is spread over several atoms or lies between them. The spin density's absolute value adds up to 0.90 μB per formula unit, and the moments within atomic spheres, without their signs, to 0.15. The state that counts as parallel spins has a net moment of 1.03 μB per formula unit. DFT often gives a metal weak moments that the real one lacks, so this one's may not be real.", "Another opposed order of its spins, which wasn't relaxed, may lie as low, and would have somewhat different moments and bands."]}, "run_times": {"this_property": ["r²SCAN single point with electric field gradients, 4 runs (8 atoms, spin-polarised): from 3.2 min (864 k-points) to 10 min (1,760 k-points) on 16 vCPUs (Intel Xeon), summing to 25 min.", "r²SCAN single point, 2 runs (8 atoms, 880 k-points, spin-polarised): 3.9 to 5.3 min each on 16 vCPUs (Intel Xeon).", "Together these used 9.2 vCPU-hours."]}}